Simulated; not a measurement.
{"formula": "SrAg2SnSe2S2", "space_group": "C2", "property": "electric field gradients and quadrupole couplings", "method": {"name": "r²SCAN+rVV10", "program": "dft", "known_error": "In our tests on 74 crystals, 83 quadrupole couplings of various elements lay typically 10% from the measured ones, and within 25% four times in five, though small ones can be far off."}, "notes": ["The gradients are for atoms at rest. Vzz is the tensor's principal value of largest size. A coupling is the size of eQVzz/h, for the isotope's tabulated quadrupole moment Q (Stone, IAEA, INDC(NDS)-0833, 2021). A site's number counts its element's sites in the structure's order.", "Spin–orbit coupling is left out, which can move the gradients at and beside Sn. In our tests it moved some heavy elements' by next to nothing, and Bi's in Bi₂Se₃ by over half.", "The remaining notes are on the crystal's structure and ground state.", "r²SCAN+rVV10 puts Cu's and Ag's filled d levels too high, so such a compound's gap is typically 0.6 to 1.1 eV too narrow, and can close."], "caution": "Some of these results are doubtful; see the notes after them.", "values": {"sites": {"Ag1": {"Vzz_1e21_V_per_m2": -12.8, "asymmetry": 0.91}, "Ag2": {"Vzz_1e21_V_per_m2": -12.0, "asymmetry": 0.63}, "Sr": {"Vzz_1e21_V_per_m2": -1.75, "asymmetry": 0.43, "isotope": "87Sr", "quadrupole_coupling_size_MHz": 12.9, "highest_NQR_line_MHz": 2.12}, "Sn": {"Vzz_1e21_V_per_m2": -1.86, "asymmetry": 0.18}, "Se": {"Vzz_1e21_V_per_m2": 25.7, "asymmetry": 0.64}, "S": {"Vzz_1e21_V_per_m2": 11.1, "asymmetry": 0.66, "Vzz_axis": "towards a neighbouring Sn", "isotope": "33S", "quadrupole_coupling_size_MHz": 18.7, "highest_NQR_line_MHz": 9.99}}}, "structure": {"cell": {"a": 9.936, "b": 7.89, "c": 7.034, "beta": 133.7}, "sites": [["Ag", "2a", 0, 0, 0], ["Ag", "2a", 0, 0.3732, 0], ["Sr", "2b", 0, 0.707, 0.5], ["Sn", "2b", 0, 0.2144, 0.5], ["Se", "4c", 0.2065, 0.0315, 0.908], ["S", "4c", 0.1932, 0.3876, 0.4884]], "relaxed_in": "r²SCAN+rVV10", "starting_structure": "a calculated one from the Open Quantum Materials Database"}, "ground_state": {"method": "r²SCAN+rVV10", "program": "dft", "energy_above_hull_meV_per_atom": 27, "magnetic_order": "none"}, "notes_on_the_results": {"notes": ["By Löwdin's projections, S's p orbital along the axis of Vzz holds 1.37 electrons, and the two across it 1.71 each on average. These counts move charge from anions to cations, so they compare only between sites with like neighbours, and to about 0.03 electron. In our tests such counts followed large changes of a gradient, but not always those of about 10%.", "Where the asymmetry is near 1, Vzz's sign and axis say little."]}, "run_times": {"this_property": ["r²SCAN+rVV10 single point with electric field gradients (8 atoms, 192 k-points): 33 s on 4 vCPUs (AMD EPYC).", "r²SCAN+rVV10 single point (8 atoms, 192 k-points): 45 s on 4 vCPUs (AMD EPYC).", "Together these used 5.2 vCPU-minutes."]}}